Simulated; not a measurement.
{"formula": "SrWN3", "space_group": "P1", "property": "spontaneous polarisation and its reversal", "method": {"name": "r²SCAN, with a search for a non-polar structure from which the Berry phase could be followed, at 0 K", "program": "Our DFT code, with our own scripts for that search", "known_error": "In our tests on eight crystals a second program repeated the reference's energy within about 4 meV per atom, but those references all had sound paths to their crystals, and lay less than 200 meV per atom above them."}, "notes": ["The reference was relaxed with its symmetry held, and is given with its own axes, origin and order of sites.", "Of two far references that were found, DFT was given only the one that a learned potential, PET-OMat, chose after relaxing each itself. No value here is the potential's.", "References were sought only in the crystal's primitive cell. An antipolar order that needs a larger cell wasn't tried, and could lie far lower, even below the crystal.", "The values leave out spin–orbit coupling.", "The remaining notes are on the crystal's structure and ground state.", "The gap in r²SCAN is typically 20 to 30% too narrow, by our tests."], "caution": "Some of these results are doubtful; see the notes after them.", "structure": {"cell": {"a": 3.666, "b": 6.343, "c": 6.63, "alpha": 110.07, "beta": 96.37, "gamma": 91.06}, "sites": [["Sr", "1a", 0, 0, 0], ["Sr", "1a", 0.063, 0.531, 0.4702], ["W", "1a", 0.4754, 0.5088, 0.9824], ["W", "1a", 0.5509, 0.0313, 0.477], ["N", "1a", 0.068, 0.101, 0.4238], ["N", "1a", 0.5142, 0.3341, 0.1436], ["N", "1a", 0.5217, 0.8064, 0.1672], ["N", "1a", 0.5648, 0.8615, 0.6422], ["N", "1a", 0.6461, 0.3712, 0.6832], ["N", "1a", 0.9494, 0.4867, 0.8472]], "relaxed_in": "r²SCAN", "starting_structure": "a calculated one from the Materials Project"}, "values": {"spontaneous_polarisation_μC_per_cm2": null, "switching_barrier_upper_bound_meV_per_atom": null, "polar_well_depth_upper_bound_meV_per_atom": null, "ideal_switching_field_upper_bound_MV_per_cm": null, "reference_energy_above_the_crystal_meV_per_atom": 117, "reference_structure": {"space_group": "P4/nmm", "origin_choice": 2, "cell": {"a": 5.629, "c": 4.104}, "sites": [["Sr", "2a", 0.75, 0.25, 0], ["W", "2c", 0.25, 0.25, 0.4493], ["N", "2c", 0.25, 0.25, 0.9996], ["N", "4e", 0, 0, 0.5]]}}, "ground_state": {"method": "r²SCAN", "program": "our DFT code", "energy_above_hull_meV_per_atom": 51, "magnetic_order": "none"}, "notes_on_the_results": {"notes": ["No polarisation or barrier is given. The reference is a non-polar structure halfway to the reversed crystal, but it has no gap, or one under 0.15 eV, in r²SCAN (whose gaps are usually too narrow). Each atom is taken straight to a nearby place of its kind in the reversed copy, so routes on which a group turns far, and most on which layers slide, aren't tried.", "Another reference, in space group Pm-3m, lies 129 meV per atom above the crystal. It gives no polarisation, since it has no gap, or one under 0.15 eV, in r²SCAN (whose gaps are usually too narrow).", "With no firm path to it, a reference this high says little of how firmly the crystal is polar, and no depth is given for the polar well.", "The search went on to far references, which take a large shear, or a shift of over 1.2 Å for some atom or 0.56 Å as a root mean square. Their paths' values are printed only for comparison, since a real crystal may well not switch by so long a route.", "A far one, in space group P-1, lies 249 meV per atom above the crystal. It gives no firm polarisation, since on the way to it the gap closes, or falls under 0.15 eV, in r²SCAN (whose gaps are usually too narrow). Followed across the little gap that is left, its path gives a polarisation of 145 μC/cm² along [1 0.18 0.07] and a barrier of at most 919 meV per atom, which are too unsure to be given as values.", "The remaining notes are on the crystal's structure and ground state.", "An estimate puts this formula's other structure higher. It rests on a stored DFT result in VASP's r²SCAN+rVV10, shifted by a fit to the scale of our DFT code's r²SCAN. Only the shift depends on a structure that a learned potential relaxed."]}, "run_times": {"this_property": ["Our DFT code, r²SCAN relaxation, 8 runs (10 atoms): from 6 s (72 k-points, 2 steps) to 21 s (700 k-points, 6 steps) on 16 vCPUs (AMD EPYC), summing to 1.7 min.", "The learned potential PET-OMat, screening of polarisation-switching paths (10 atoms, 2 paths): 14 s on 4 vCPUs (Intel Xeon).", "Our DFT code, r²SCAN single point (10 atoms, 270 k-points): 9 s on 16 vCPUs (AMD EPYC).", "Our DFT code, r²SCAN single point with band energies (10 atoms, 72 k-points, bands at 260 k-points): 8 s on 16 vCPUs (AMD EPYC).", "Our DFT code, r²SCAN single point with band energies, 2 runs (10 atoms, 72 k-points): 10 s (bands at 31 k-points) and 10 s (bands at 15 k-points) on 4 vCPUs (AMD EPYC).", "Our DFT code, r²SCAN single point with Berry-phase polarisation, 20 runs (10 atoms, 637 k-points): 16 to 29 s each on 16 vCPUs (AMD EPYC), summing to 7.2 min.", "Together these used 2.5 vCPU-hours."]}}